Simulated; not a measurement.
{"formula": "C", "crystal": "diamond", "space_group": "Fd-3m", "property": "how much a point defect lowers the lattice thermal conductivity", "of": {"defect": "Na between the atoms", "charge": 1, "unpaired_electrons": 0, "masses_amu": {"Na": 23.0}, "1e20_per_cm3_as_percent_of_the_atoms": 0.056}, "series": ["Defects between the atoms in diamond, at a charge of +1, as scatterers of heat", "Na between the atoms in diamond, at each charge, as a scatterer of heat", "Na between the atoms in different crystals, at a charge of +1, as a scatterer of heat"], "method": {"programs": "VASP 6.6.1 for the forces, phono3py 4.13 for three-phonon scattering and the Boltzmann equation, FourPhonon 1.3 for four-phonon scattering, and our own scripts for the sum over the three lowest branches, isotope scattering (by Tamura's formula), relaxations, force constants and T-matrix", "steps": ["The defect's spin and starting structure were taken from a separate search of ours in VASP, among several structures.", "It was relaxed in r²SCAN in supercells of 64 and 216 sites, and from r²SCAN's structure in HSE06 and in PBEsol in 64, each at that method's own lattice constants, in a uniform background charge. Since one k-point can distort a defect in the small supercell, r²SCAN relaxed it there with 4 symmetric ones, and the force that one alone then leaves was taken out of the other two methods' relaxations. Its distances and stretching constants are given for the large supercell in r²SCAN, and for the small one in the other two.", "In each of those, force constants were calculated for the guest and its first neighbours, and for any far-moved or spin-bearing atoms and their neighbours, by moves of ±0.02 Å, with symmetry used for equivalent atoms. HSE06 and PBEsol take the change from the small supercell to the large one from r²SCAN. Further out, to about 7 Å, the change in the force constants comes from the defect's strain and the pure crystal's third-order constants.", "Each phonon's rate of scattering is the T-matrix's, which holds to all orders for one defect in an endless crystal (after Mingo and others, 2010). It's averaged over the defect's orientations, multiplied by the concentration, and added to the phonon's other rates. A rate that is given for a frequency is a weighted mean over the phonons within about 12% of it, each scaled to it as the fourth power (or within about 20% and as the square, for the pure crystal's). So near a sharp resonance it can be far from the rate at that very frequency. Mass and bonds interfere, so their separate parts don't add up to the whole. A resonance here is a frequency at which one scattering channel's phase shift rises through an odd multiple of π/2, where that channel scatters as strongly as it can. It may be sharp or very broad, and is counted only if the shift goes on by at least 0.1π before it falls back. The shifts are found with the crystal's spectrum smoothed over about 0.2% of its highest frequency, so a resonance that needs a sharper feature of that spectrum, such as a flat band's edge, isn't counted. In 200 tests on coarser grids of frequencies and wavevectors, 96% gave the same result within 3%. In the others the lowest resonance moved by up to 60%, or was found on only one grid.", "The pure crystal was relaxed in each method, at 0 K and with no thermal expansion. HSE06's was relaxed in r²SCAN with the hybrid's change in the forces and stress added, as found in a supercell of 64 atoms.", "Its harmonic force constants come from moving each atom by ±0.02 Å, in r²SCAN in a supercell of 216 atoms. HSE06's and PBEsol's are those, plus the method's own difference from r²SCAN in 64 atoms. Each supercell has one k-point, away from Γ, and a cutoff of 420 eV.", "Its third- and fourth-order constants were fitted to the forces in small, randomly shaken supercells, in r²SCAN and in PBEsol. HSE06 has no fit of its own. It takes r²SCAN's, with the third order multiplied by 1.06, the ratio of the two methods' cubic forces in one shaken supercell.", "The conductivity is the lattice's alone, with three-phonon, four-phonon and natural isotope scattering, and is a mean over directions unless one is named. Relaxation times were summed over a mesh of 29,791 wavevectors, except in the three lowest branches, which our own script summed over 6,000 distinct ones that crowd towards Γ. There the three- and four-phonon rates are interpolated, with the three-phonon ones near Γ calculated on meshes two and four times as fine. For longer waves than were calculated, both are taken to fall as the square of the frequency. What the full solution of the Boltzmann equation adds to the relaxation times' result was taken from a mesh of 9,261 wavevectors, and the tunnelling between branches was added."], "known_error": "This method missed our pass mark against measurements at 300 K. For 11 impurities that give few free carriers, r²SCAN's added thermal resistivity is typically off by a factor of 1.6, either way, where the mark was 1.5. The worst three are off by 2.5 to 3, and the conductivity itself typically by 22%. Of 21 pairs of their samples that differ clearly, 15 are in the right order. A twelfth impurity gave no result. No interstitial is in that check. It's much worse for dopants that give free carriers. For five in Si, 3C-SiC and GaN, the measured added resistivity is typically four times r²SCAN's, and can be far more, probably because the carriers' own scattering is left out. So these values aren't those of a crystal with that many free carriers. The change in the force constants is cut off beyond the nearest atoms, in every method alike. Against r²SCAN's own forces for a frozen sound wave, on ten dopants, that put the bonds' part of the scattering off by about 10% in the middle of the acoustic band, and by a typical factor of 1.5 (2.7 at worst) at the lowest frequencies tested, either way. Against published calculations of 12 defects, r²SCAN's added resistivity is within 40% for nine. For three shallow dopants it's about two to four times smaller than theirs, which we haven't explained."}, "results": {"r²SCAN": {"mean_conductivity_at_300_K_without_free_carriers_W_per_m_K": {"pure": 2250, "1e17 per cm³": 2230, "1e18 per cm³": 2060, "1e19 per cm³": 1310, "1e20 per cm³": 507, "1e21 per cm³": 185}, "defects_per_cm3_that_lower_it_by": {"a tenth": 1.2e+18, "half": 1.5e+19}, "with_1e20_defects_per_cm3": {"fall_at_300_K_percent": 77, "added_thermal_resistivity_at_300_K_m_K_per_kW": 1.5, "conductivity_at_300_K_with_part_of_the_scattering_W_per_m_K": {"the change of the bonds alone, as if the guest had no mass": 605}, "other_conductivities_W_per_m_K": {"at 200 K": {"pure": 4770, "with_defects": 1020}, "at 400 K": {"pure": 1540, "with_defects": 390}, "at 600 K": {"pure": 964, "with_defects": 322}, "with boundaries that limit free paths to 20 nm, at 300 K": {"pure": 77.9, "with_defects": 54.4}, "with boundaries that limit free paths to 100 nm, at 300 K": {"pure": 314, "with_defects": 125}, "with boundaries that limit free paths to 1000 nm, at 300 K": {"pure": 1220, "with_defects": 237}}, "below_which_half_of_the_heat_is_carried_by_relaxation_times_at_300_K": {"frequency_THz": {"pure": 14}, "free_path_nm": {"pure": 500}}, "mean_scattering_rates_of_phonons_at_300_K_per_ns": {"4 THz": {"by_the_defects": 1.2, "by_their_bonds_alone": 0.97, "in_the_pure_crystal": 4.3}, "6 THz": {"by_the_defects": 8.5, "by_their_bonds_alone": 5.6, "in_the_pure_crystal": 8.7}, "8 THz": {"by_the_defects": 45, "by_their_bonds_alone": 21, "in_the_pure_crystal": 13}, "12 THz": {"by_the_defects": 390, "by_their_bonds_alone": 120, "in_the_pure_crystal": 19}, "16 THz": {"by_the_defects": 160, "by_their_bonds_alone": 170, "in_the_pure_crystal": 21}, "24 THz": {"by_the_defects": 250, "by_their_bonds_alone": 270, "in_the_pure_crystal": 40}}}, "lowest_resonance": {"frequency_THz": 12}, "the_guest's_neighbours": [{"to": "4 C", "distance_Å": 1.73, "stretching_constant_eV_per_Å2": 28.2}, {"to": "6 C", "distance_Å": 1.91, "stretching_constant_eV_per_Å2": 14.9}], "principal_stiffnesses_against_moving_that_atom_alone_eV_per_Å2": {"Na": [56.3, 56.3, 56.3]}}, "HSE06": {"mean_conductivity_at_300_K_without_free_carriers_W_per_m_K": {"pure": 2510, "1e17 per cm³": 2490, "1e18 per cm³": 2310, "1e19 per cm³": 1500, "1e20 per cm³": 601, "1e21 per cm³": 219}, "defects_per_cm3_that_lower_it_by": {"a tenth": 1.3e+18, "half": 1.7e+19}, "with_1e20_defects_per_cm3": {"fall_at_300_K_percent": 76, "added_thermal_resistivity_at_300_K_m_K_per_kW": 1.3, "conductivity_at_300_K_with_part_of_the_scattering_W_per_m_K": {"the change of the bonds alone, as if the guest had no mass": 735}, "other_conductivities_W_per_m_K": {"at 200 K": {"pure": 5440, "with_defects": 1210}, "at 400 K": {"pure": 1700, "with_defects": 453}, "at 600 K": {"pure": 1060, "with_defects": 368}, "with boundaries that limit free paths to 20 nm, at 300 K": {"pure": 79.3, "with_defects": 56.7}, "with boundaries that limit free paths to 100 nm, at 300 K": {"pure": 323, "with_defects": 134}, "with boundaries that limit free paths to 1000 nm, at 300 K": {"pure": 1300, "with_defects": 264}}, "below_which_half_of_the_heat_is_carried_by_relaxation_times_at_300_K": {"frequency_THz": {"pure": 14}, "free_path_nm": {"pure": 580}}, "mean_scattering_rates_of_phonons_at_300_K_per_ns": {"4 THz": {"by_the_defects": 0.93, "by_their_bonds_alone": 0.7, "in_the_pure_crystal": 3.3}, "6 THz": {"by_the_defects": 6.2, "by_their_bonds_alone": 3.9, "in_the_pure_crystal": 6.9}, "8 THz": {"by_the_defects": 31, "by_their_bonds_alone": 14, "in_the_pure_crystal": 11}, "12 THz": {"by_the_defects": 370, "by_their_bonds_alone": 82, "in_the_pure_crystal": 17}, "16 THz": {"by_the_defects": 160, "by_their_bonds_alone": 140, "in_the_pure_crystal": 19}, "24 THz": {"by_the_defects": 230, "by_their_bonds_alone": 240, "in_the_pure_crystal": 38}}}, "lowest_resonance": {"frequency_THz": 12}, "the_guest's_neighbours": [{"to": "4 C", "distance_Å": 1.71, "stretching_constant_eV_per_Å2": 29.3}, {"to": "6 C", "distance_Å": 1.89, "stretching_constant_eV_per_Å2": 15.8}], "principal_stiffnesses_against_moving_that_atom_alone_eV_per_Å2": {"Na": [57.3, 57.3, 57.3]}}, "PBEsol": {"mean_conductivity_at_300_K_without_free_carriers_W_per_m_K": {"pure": 2220, "1e17 per cm³": 2200, "1e18 per cm³": 2040, "1e19 per cm³": 1320, "1e20 per cm³": 510, "1e21 per cm³": 183}, "defects_per_cm3_that_lower_it_by": {"a tenth": 1.3e+18, "half": 1.6e+19}, "with_1e20_defects_per_cm3": {"fall_at_300_K_percent": 77, "added_thermal_resistivity_at_300_K_m_K_per_kW": 1.5, "conductivity_at_300_K_with_part_of_the_scattering_W_per_m_K": {"the change of the bonds alone, as if the guest had no mass": 610}, "other_conductivities_W_per_m_K": {"at 200 K": {"pure": 4770, "with_defects": 1020}, "at 400 K": {"pure": 1510, "with_defects": 394}, "at 600 K": {"pure": 934, "with_defects": 323}, "with boundaries that limit free paths to 20 nm, at 300 K": {"pure": 79.5, "with_defects": 55.8}, "with boundaries that limit free paths to 100 nm, at 300 K": {"pure": 319, "with_defects": 128}, "with boundaries that limit free paths to 1000 nm, at 300 K": {"pure": 1210, "with_defects": 240}}, "below_which_half_of_the_heat_is_carried_by_relaxation_times_at_300_K": {"frequency_THz": {"pure": 14}, "free_path_nm": {"pure": 490}}, "mean_scattering_rates_of_phonons_at_300_K_per_ns": {"4 THz": {"by_the_defects": 1.3, "by_their_bonds_alone": 1.0, "in_the_pure_crystal": 4.1}, "6 THz": {"by_the_defects": 9.1, "by_their_bonds_alone": 5.9, "in_the_pure_crystal": 8.2}, "8 THz": {"by_the_defects": 52, "by_their_bonds_alone": 22, "in_the_pure_crystal": 13}, "12 THz": {"by_the_defects": 360, "by_their_bonds_alone": 120, "in_the_pure_crystal": 19}, "16 THz": {"by_the_defects": 160, "by_their_bonds_alone": 160, "in_the_pure_crystal": 22}, "24 THz": {"by_the_defects": 260, "by_their_bonds_alone": 280, "in_the_pure_crystal": 42}}}, "lowest_resonance": {"frequency_THz": 12}, "the_guest's_neighbours": [{"to": "4 C", "distance_Å": 1.72, "stretching_constant_eV_per_Å2": 27.9}, {"to": "6 C", "distance_Å": 1.9, "stretching_constant_eV_per_Å2": 15.0}], "principal_stiffnesses_against_moving_that_atom_alone_eV_per_Å2": {"Na": [54.1, 54.1, 54.1]}}}, "agreement": "At 300 K, 1e20 of these defects per cm³ lower the mean conductivity by 77% in r²SCAN, 76% in HSE06 and 77% in PBEsol. So the methods roughly agree on the added resistivity, whose largest value is 1.21 times the smallest. The lowest resonance is at 12 THz in r²SCAN, 12 THz in HSE06 and 12 THz in PBEsol.", "structure": {"host": {"cell_in_Å": {"r²SCAN": {"a": 3.561}, "HSE06": {"a": 3.543}, "PBEsol": {"a": 3.555}}, "sites_in_r²SCAN": [["C", "8a", 0.125, 0.125, 0.125]], "origin_choice": 2, "starting_structure": "a measured one from the Crystallography Open Database"}, "the_guest's_place_in_r²SCAN_as_fractions_of_the_cell": [0.875, 0.375, 0.875], "nearby_atoms_in_r²SCAN_in_Å_from_the_guest_with_x_along_a_and_y_in_the_plane_of_a_and_b": [["Na", 0.0, 0.0, 0.0], ["C", 1.0, -1.0, 1.0], ["C", 1.0, 1.0, -1.0], ["C", -1.0, -1.0, -1.0], ["C", -1.0, 1.0, 1.0], ["C", 1.91, 0.0, 0.0], ["C", 0.0, 0.0, 1.91], ["C", 0.0, -1.91, 0.0], ["C", 0.0, 1.91, 0.0], ["C", 0.0, 0.0, -1.91], ["C", -1.91, 0.0, 0.0]]}, "notes": {"on all the methods": ["These values are for this defect alone, spread at random, with no clusters or precipitates. The higher concentrations may be far more than the crystal can dissolve.", "A charged defect comes with free carriers or with other defects that balance its charge, and their own scattering is left out, as is any heat that carriers conduct. For a shallow dopant, the free carriers can scatter more than the dopant does.", "Spin–orbit coupling is left out.", "In r²SCAN, the added resistivity at 1e20 per cm³ changes by 0.89% without the finest mesh of wavevectors, by relaxation times.", "In the small supercell, one k-point leaves a force of up to 0.17 eV/Å in r²SCAN on the structure that was relaxed with several. So the defect feels its periodic images strongly there, and the other methods' differences from r²SCAN are less sure.", "The pure crystal's own force constants and scattering rates were calculated once beforehand, in 65 core-hours, which the runs below leave out.", "VASP prints its BRMIX warning once in a charged cell's first, rough run, since that starts from neutral atoms' density. That one is harmless."]}, "run_times": ["r²SCAN relaxation in VASP (65 atoms): 264 s on 32 vCPUs (AMD EPYC).", "r²SCAN relaxation in VASP, 2 runs (65 to 217 atoms): 118 to 1,001 s each on 16 vCPUs (AMD EPYC).", "r²SCAN force constants in VASP, 3 runs (65 to 217 atoms): 283 to 1,517 s each on 16 vCPUs (AMD EPYC).", "the change in the force constants, and the supercell's stability, 4 runs: 1 to 2 s each on 4 vCPUs (AMD EPYC, Intel Xeon).", "the T-matrix, and the Boltzmann equation in phono3py, 3 runs: 301 to 315 s each on 16 vCPUs (Intel Xeon).", "the scattering's phase shifts, for any resonances, 3 runs: 77 to 89 s each on 16 vCPUs (Intel Xeon).", "HSE06 relaxation in VASP (65 atoms): 161 s on 16 vCPUs (AMD EPYC).", "HSE06 force constants in VASP (65 atoms): 483 s on 16 vCPUs (Intel Xeon).", "PBEsol relaxation in VASP (65 atoms): 21 s on 16 vCPUs (AMD EPYC).", "PBEsol force constants in VASP (65 atoms): 94 s on 16 vCPUs (Intel Xeon)."]}